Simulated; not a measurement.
{"formula": "Zn4Se3S", "space_group": "R3m", "property": "thermal expansion", "method": {"name": "the quasi-harmonic approximation to first order (Grüneisen's relation), by finite displacements in r²SCAN", "program": "The DFT code for the forces and stresses, with our own scripts for the phonons and their sums", "known_error": "In our test of r²SCAN on 31 insulators without moments, mostly simple and all bonded in three dimensions, the mean coefficient near 300 K was typically 9% from the measured one, and nine in ten were within 20%, while the seven whose axes were compared, all uniaxial, were typically 1 × 10⁻⁶/K off along an axis and 4 at worst, which a crystal that expands more may exceed."}, "notes": ["The phonons are frozen waves at 7 special wavevectors, in supercells of up to 32 atoms, with the crystal pulled and pushed by up to 0.8%.", "The modes and the stiffness are kept as at 0 K, so above 300 K a real crystal's coefficient usually rises further than these do.", "The full quasi-harmonic approximation, which lets the crystal soften as it swells and here, as a simplification, takes each frequency as a straight line in the strain, tends to overshoot in insulators.", "The listed modes are at the volume of 0 K, and their Grüneisen parameters are for pressure from all sides. A single mode's is less sure than a group's, above all at a low frequency.", "Left out are defects, melting and other changes of phase, and any anharmonicity beyond the modes' shift with strain.", "A mean coefficient is over the directions, and at one temperature unless a range is named. The bulk moduli are Reuss's bound. Those at 0 and 300 K are the static lattice's at those temperatures' volumes, so they have only the softening that comes from swelling. The modes are grouped by frequency, and their Grüneisen parameters are weighted by heat capacity. Those, the thermal pressures and any compliances are at the volume of 0 K with zero-point motion, and the mean coefficient is the thermal pressure over three times the modulus there.", "Wavevectors q are in the reciprocal axes of the conventional cell.", "The remaining notes are on the crystal's structure and ground state.", "The gap in r²SCAN is typically 20 to 30% too narrow, by our tests."], "structure": {"cell": {"a": 3.957, "c": 38.791}, "sites": [["Zn", "3a", 0, 0, 0], ["Zn", "3a", 0, 0, 0.2482], ["Zn", "3a", 0, 0, 0.4966], ["Zn", "3a", 0, 0, 0.7448], ["Se", "3a", 0, 0, 0.3114], ["Se", "3a", 0, 0, 0.5598], ["Se", "3a", 0, 0, 0.8081], ["S", "3a", 0, 0, 0.0602]], "relaxed_in": "r²SCAN", "starting_structure": "a calculated one from the Alexandria database"}, "values": {"mean_linear_expansion_at_300_K_1e-6_per_K": 7.8, "expansion_by_axis_at_300_K_1e-6_per_K": {"a": 7.8, "b": 7.8, "c": 7.6}, "thermal_pressure_by_axis_at_300_K_MPa_per_K": {"a": 1.6, "b": 1.6, "c": 1.6}, "compliances_at_0_K_per_TPa": {"S11 + S12": 7.22, "S13": -2.22, "S33": 9.35}, "mean_linear_expansion_by_temperature_1e-6_per_K": {"100 K": 3.6, "200 K": 6.8, "300 K": 7.8, "400 K": 8.1, "500 K": 8.3, "700 K": 8.4, "1000 K": 8.5, "1300 K": 8.5}, "mean_linear_expansion_from_300_to_1000_K_1e-6_per_K": 8.3, "fully_quasi_harmonic_expansion_at_300_K_1e-6_per_K": 8.0, "mean_gruneisen_parameter_at_300_K": 0.88, "mean_frequency_by_third_of_the_modes_cm-1": {"lowest": 74, "middle": 181, "highest": 245}, "gruneisen_parameter_by_third_of_the_modes": {"lowest": -0.3, "middle": 1.4, "highest": 1.7}, "part_of_mean_expansion_by_third_of_the_modes_1e-6_per_K": {"lowest": -1.0, "middle": 4.1, "highest": 4.7}, "thermal_pressure_at_300_K_MPa_per_K": 1.6, "zero_point_swelling_percent_of_volume": 0.44, "volume_at_300_K_Å3_per_atom": 22.11, "density_at_300_K_g_per_cm3": 4.98, "static_bulk_modulus_GPa": 68, "bulk_modulus_at_0_K_GPa": 67, "bulk_modulus_at_300_K_GPa": 66, "heat_capacity_at_constant_pressure_at_300_K_J_per_K_mol_atoms": 23.6, "specific_heat_at_300_K_J_per_g_K": 0.355, "calculated_wavevectors": [{"at": "q = (0, 0, 3/2)", "percent_of_zone": 6.2, "modes_as_cm-1_and_gruneisen_parameter": [[27, -0.2], [27, -0.2], [29, -0.3], [29, -0.3], [53, -1.2], [53, -1.2], [61, 1.1], [61, -0.8], [61, -0.8], [65, 1.2], [157, 0.9], [167, 1.0], [209, 1.73], [209, 1.73], [210, 1.72], [210, 1.72], [211, 1.82], [211, 1.82], [224, 1.37], [236, 1.3], [247, 2.15], [247, 2.15], [248, 1.18], [328, 1.12]]}, {"at": "q = (0, 1/4, 5/4)", "percent_of_zone": 25.0, "modes_as_cm-1_and_gruneisen_parameter": [[48, -0.8], [56, -0.3], [59, -0.4], [62, -0.1], [67, -0.9], [78, -0.2], [86, -0.1], [98, 0.3], [110, 1.2], [126, 1.1], [155, 1.1], [164, 1.2], [205, 1.64], [209, 1.83], [210, 1.83], [211, 1.81], [212, 1.89], [213, 1.74], [225, 1.67], [231, 1.4], [238, 1.24], [254, 2.11], [291, 1.41], [304, 1.39]]}, {"at": "q = (1/4, 0, 1)", "percent_of_zone": 12.5, "modes_as_cm-1_and_gruneisen_parameter": [[46, -0.7], [47, -0.6], [62, -0.6], [65, -0.8], [65, -0.3], [78, -0.2], [89, 0.0], [97, 0.3], [118, 1.1], [122, 1.3], [149, 1.1], [168, 1.1], [205, 1.66], [208, 1.79], [210, 1.83], [211, 1.81], [212, 1.89], [212, 1.75], [225, 1.69], [230, 1.4], [239, 1.24], [254, 2.11], [291, 1.41], [304, 1.39]]}, {"at": "q = (1/2, 0, 1/2)", "percent_of_zone": 6.2, "modes_as_cm-1_and_gruneisen_parameter": [[61, -1.1], [64, -1.1], [71, -1.2], [72, -0.3], [78, -0.4], [83, -0.4], [86, -0.1], [91, -0.1], [164, 0.8], [168, 1.1], [179, 1.26], [187, 1.2], [209, 1.32], [211, 1.53], [213, 1.88], [213, 1.72], [214, 1.89], [215, 1.95], [216, 1.71], [221, 1.73], [221, 1.77], [261, 2.08], [293, 1.44], [297, 1.52]]}, {"at": "q = (0, 1/2, 1)", "percent_of_zone": 12.5, "modes_as_cm-1_and_gruneisen_parameter": [[57, -1.3], [59, -1.2], [68, -1.0], [70, -1.2], [75, -1.0], [86, -0.1], [92, 0.0], [97, 0.1], [162, 1.2], [165, 1.1], [177, 0.84], [200, 1.23], [205, 1.36], [210, 1.71], [212, 1.54], [213, 1.89], [214, 1.89], [215, 1.95], [216, 1.79], [221, 1.76], [222, 1.71], [261, 2.08], [292, 1.44], [297, 1.52]]}, {"at": "q = (1/4, 1/4, 3/4)", "percent_of_zone": 25.0, "modes_as_cm-1_and_gruneisen_parameter": [[66, -0.6], [72, -0.6], [76, -0.6], [86, -0.1], [88, -0.1], [91, 0.0], [97, 0.1], [104, 0.4], [149, 1.1], [158, 1.2], [169, 1.2], [181, 1.22], [195, 1.42], [207, 1.73], [209, 1.79], [212, 1.75], [213, 1.73], [215, 1.97], [225, 1.76], [227, 1.77], [229, 1.56], [269, 1.75], [292, 1.56], [297, 1.53]]}, {"at": "q = (1/4, 1/4, 3/2)", "percent_of_zone": 12.5, "modes_as_cm-1_and_gruneisen_parameter": [[68, -0.5], [73, -0.5], [79, -0.4], [83, -0.2], [86, -0.1], [90, 0.0], [97, 0.1], [104, 0.5], [151, 1.1], [155, 1.2], [170, 1.22], [180, 1.21], [197, 1.41], [205, 1.64], [209, 1.84], [212, 1.77], [214, 1.78], [215, 1.97], [225, 1.74], [227, 1.78], [229, 1.56], [269, 1.75], [292, 1.56], [297, 1.53]]}]}, "ground_state": {"method": "r²SCAN", "program": "dft", "energy_above_hull_meV_per_atom": 9, "magnetic_order": "none"}, "notes_on_the_results": {"notes": ["As a check, a set that samples the zone more coarsely (2 special wavevectors, in supercells of up to 32 atoms) gives a mean coefficient of 8.0 × 10⁻⁶/K and a mean Grüneisen parameter of 0.92, both at 300 K. Along an axis the two sets' coefficients differ by up to 0.4 × 10⁻⁶/K. Both sets were chosen by the learned potentials PET-OMAD and PET-MAD, which give 7.9 and 8.7 × 10⁻⁶/K for the mean coefficient at 300 K, on structures that the potentials relaxed and DFT didn't.", "In the coarser set of wavevectors, the Grüneisen parameters of the groups of modes differ by up to 0.08, and their mean frequencies by up to 4%.", "Modes with a negative Grüneisen parameter cancel 13% of what the rest adds to the mean coefficient. In the coarser set that share is 11%.", "In DFT the crystal has no imaginary mode at the wavevectors that were calculated for these numbers, near the volume that zero-point motion gives it. It is stable throughout the zone in the learned potentials PET-OMAD, PET-MAD and PET-OMat, on structures that the potentials relaxed and DFT didn't.", "A separate calculation of its harmonic spectrum, by frozen waves, found no imaginary mode at its own wavevectors."]}, "run_times": {"this_property": ["The learned potential PET-OMAD, relaxation, and quasi-harmonic phonons in supercells (8-atom unit cell): 1.7 min on 4 vCPUs (AMD EPYC).", "The learned potential PET-MAD, relaxation, and quasi-harmonic phonons in supercells (8-atom unit cell): 2.4 min on 4 vCPUs (AMD EPYC).", "The learned potential PET-OMat, relaxation, and quasi-harmonic phonons in supercells (8-atom unit cell): 98 s on 4 vCPUs (AMD EPYC).", "r²SCAN single point (8 atoms, 128 k-points): 15 s on 4 vCPUs (AMD EPYC).", "r²SCAN single point, 23 runs (8 atoms, 128 k-points): 8 to 13 s each on 4 vCPUs (AMD EPYC), summing to 4.2 min.", "r²SCAN single point, 432 runs: from 7 s (16 atoms, 64 k-points) to 53 s (32 atoms, 36 k-points) on 16 vCPUs, summing to 2.8 h.", "Together these used 45 vCPU-hours."]}}